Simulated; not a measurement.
{"formula": "La10Si8N3", "space_group": "P-62m", "property": "optical response and colour of a metal", "method": {"name": "r²SCAN", "program": "dft", "known_error": "In our tests on 21 metals, its reflectance near 633 nm missed the measured one by 4 percentage points in the median, but by 19 to 28 in copper, TiN and AuAl₂, and in an earlier test by 38 in VN."}, "notes": ["The spectrum is that of independent particles, without local fields or spin–orbit coupling. The free electrons' damping isn't calculated, but taken as 0.1 eV. The transitions between bands are smeared by 0.1 eV, and their lifetimes, which would smooth peaks and dips, are left out.", "A reflectance is a flat surface's at normal incidence, and the colour is that of its mirror reflection in daylight. They and ε are means over polarisations. The film is free-standing and has that mean ε, and the sunlight is AM1.5G. The sphere is far smaller than the wavelength, and a value for a range is a mean over photon energy. The dip is the lowest clear local minimum from 390 to 750 nm, and its place is only rough.", "r²SCAN misplaces the f levels of La, so the transitions from or to them are unreliable.", "The lowest plasmon is taken as the first energy at which ε₁ rises through zero with an ε₂ under 2, or under 5 if that zero is sharp. The strongest peak of energy loss can lie far higher. Over 8 eV ε₁ often grazes zero, so the plasmon can be many eV wide, and another zero could have counted. Its energy hasn't been tested against measurement."], "structure": {"cell": {"a": 11.148, "c": 4.673}, "sites": [["La", "1a", 0, 0, 0], ["La", "3g", 0.492, 0, 0.5], ["La", "6j", 0.196, 0.7768, 0], ["Si", "2d", "1/3", "2/3", 0.5], ["Si", "3g", 0.2127, 0, 0.5], ["Si", "3g", 0.7899, 0, 0.5], ["N", "3f", 0.5402, 0, 0]], "relaxed_in": "r²SCAN", "starting_structure": "a guess, made by putting other elements into another crystal's structure, and relaxing or resizing it with learned potentials"}, "values": {"unscreened_plasma_energy_of_free_electrons_eV": 1.6, "least_unscreened_plasma_energy_over_polarisations_eV": 1.39, "polarisation_of_plasmon_and_onset": "along c", "lowest_plasmon_eV": 12.59, "interband_onset_eV": null, "reflectance_percent": {"450 nm": 42, "550 nm": 41, "633 nm": 45, "650 nm": 45}, "permittivity_at_633_nm": {"ε1": 6.2, "ε2": 16}, "dip_in_reflectance": {"wavelength_nm": 510, "reflectance_percent": 39}, "interband_ε2": {"0.5 eV": 26, "0.75 eV": 15, "1 eV": 9.8, "1.25 eV": 13, "1.5 eV": 16, "2 eV": 15, "3 eV": 14, "5 eV": 9.1}, "colour_CIELAB": {"L*": 71, "a*": 5, "b*": 0, "C*": 5}, "sunlight_absorbed_by_an_opaque_piece_percent": 57, "daylight_through_a_10_nm_film_percent": 34, "width_of_hyperbolic_range_eV": 0.0, "absorption_of_a_small_sphere_in_water_um2_per_um3": {"400 to 700 nm": 12, "700 to 1350 nm": 4.6}, "mean_interband_ε2_from_800_to_2500_nm": 15}, "ground_state": {"method": "r²SCAN", "program": "dft", "energy_above_hull_meV_per_atom": 0, "magnetic_order": "none"}, "notes_on_the_results": {"notes": ["The free electrons' plasma energy is 1.60 eV (1.4 across c and 2.0 along c). The plasmon is given for light polarised along c, where the crystal conducts best. That polarisation's ε₁ first rises through zero at 0.85 eV, but with an ε₂ of 7.8 that is too damped to count as a plasmon. The lowest zero that is sharp, or has little loss, is the plasmon at 12.59 eV.", "Up to 8 eV, the mean ε₂ of the transitions between bands has local peaks of 17 at 1.8 eV and 14 at 3.0 eV. For light polarised along c, the ε₂ of the transitions between bands is already over 1 at 0.3 eV, the lowest energy that is looked at, so no onset is given. A clear window, in which it stays under 1 just above the plasmon, is looked for only where the plasmon lies under 5 eV.", "At 633 nm, by axis, ε is 4.7 + 20i across c and 9.4 + 8.0i along c. Depending on the polarisation, it reflects 50% across c and 34% along c, a contrast of 16 points.", "The absorption of a small sphere of it in water has no strong, clear peak between 0.5 and 5 eV, but rises to 56 μm² per μm³ by 5 eV. The sphere's plasmon needs ε₁ near −3.5 and a small ε₂.", "From 0.3 eV, the lowest energy that is looked at, to 0.85 eV, ε₁ is negative for one polarisation and positive for another, and that is the widest of several such stretches. But to count as hyperbolic it has to be larger in size than ε₂ in both, and no such range is 0.05 eV wide. Within that stretch it comes nearest at 0.44 eV, where ε is 16 + 32i across c and −36 + 29i along c."]}, "run_times": {"this_property": ["r²SCAN single point with independent-particle optics (21 atoms, 144 k-points, 340 bands, k·p interpolation between the k-points): 5.8 min on 4 vCPUs (AMD EPYC)."]}}